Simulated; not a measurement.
{"material": "amorphous Ta₃₉Al₃₇Zr₂₄ oxide", "nominal_atomic_percent": {"Al": 12.29, "O": 66.78, "Ta": 12.96, "Zr": 7.97}, "how_its_cells_were_made": "The learned potential PET-MAD-S 1.6 cooled 6 melts of about 101 atoms (starting temperature 3900 to 4400 K) at 87 to 98 K/ps, with its pressure corrected to DFT's, to 45% of their starting temperature, and then to 300 K in a few ps. VASP, in r²SCAN+rVV10 without spin, then relaxed each glass's atoms and volume at 0 K. Springs kept the hot anions from pairing. So fast a quench leaves more disorder than a real glass has, and the composition may really crystallise or unmix.", "cell": "Number 3 of 6. One cell's values scatter about the glass's.", "atoms_in_the_cell": {"Al": 13, "O": 68, "Ta": 13, "Zr": 8}, "structure": {"method": "A learned potential's quench, last relaxed in r²SCAN+rVV10 by our DFT code.", "cubic_cell_side_angstrom": 10.866, "positions_angstrom": {"Al": [[4.38, 6.76, 9.23], [4.86, 1.52, 1.8], [9.9, 3.63, 0.71], [8.07, 7.9, 2.31], [6.89, 0.04, 3.68], [3.23, 4.02, 2.27], [0.4, 3.28, 7.55], [10.46, 5.47, 6.27], [9.04, 10.17, 8.15], [1.78, 7.91, 4.44], [10.27, 7.19, 0.05], [5.54, 4.9, 6.84], [6.01, 10.41, 6.7]], "O": [[10.18, 10.85, 6.53], [1.91, 5.32, 1.86], [7.02, 2.29, 6.28], [9.64, 0.41, 9.44], [5.5, 1.77, 0.17], [9.15, 2.77, 4.66], [5.34, 0.19, 8.27], [10.66, 9.72, 2.93], [0.61, 6.63, 4.04], [6.94, 1.72, 3.04], [4.45, 5.97, 7.67], [9.93, 4.69, 7.81], [6.91, 4.59, 7.89], [0.75, 0.38, 0.85], [7.46, 9.49, 2.79], [7.25, 7.03, 3.6], [3.18, 1.52, 5.19], [2.89, 7.83, 8.3], [6.74, 3.86, 4.35], [2.56, 9.08, 0.17], [10.29, 9.09, 0.35], [9.01, 8.56, 5.11], [3.0, 3.46, 0.52], [2.25, 8.6, 2.84], [1.07, 9.25, 5.37], [7.42, 4.62, 2.1], [4.6, 3.68, 6.07], [10.01, 4.22, 2.57], [1.53, 4.01, 8.69], [5.96, 6.13, 5.56], [7.43, 1.99, 9.01], [8.58, 0.28, 4.45], [7.27, 8.15, 0.73], [3.15, 1.04, 1.6], [8.72, 3.92, 10.28], [9.5, 7.01, 1.91], [0.61, 0.94, 4.55], [3.26, 7.36, 5.09], [6.16, 8.74, 6.0], [9.61, 2.37, 7.54], [5.08, 10.05, 10.64], [5.38, 10.83, 2.53], [1.38, 1.88, 6.96], [4.84, 8.06, 1.86], [0.92, 7.37, 1.22], [1.57, 9.91, 8.18], [8.84, 6.91, 9.97], [4.59, 2.92, 2.88], [2.85, 0.86, 9.61], [5.96, 6.44, 10.0], [10.63, 5.31, 0.4], [5.15, 8.36, 8.68], [7.57, 9.6, 9.2], [7.77, 10.79, 7.0], [3.25, 6.24, 10.51], [0.68, 6.78, 6.69], [4.24, 5.52, 2.48], [9.1, 2.16, 1.47], [0.55, 2.91, 0.1], [0.6, 4.02, 5.86], [10.04, 8.73, 8.12], [8.95, 5.91, 5.52], [5.84, 0.35, 5.11], [0.67, 6.89, 9.6], [3.76, 9.88, 6.77], [7.61, 7.25, 7.56], [2.03, 3.37, 3.4], [7.46, 0.01, 0.52]], "Ta": [[1.12, 9.37, 1.39], [7.66, 7.25, 5.7], [8.65, 1.52, 6.09], [0.86, 7.96, 8.1], [5.94, 9.45, 1.31], [8.19, 3.14, 3.05], [2.14, 1.69, 0.22], [10.14, 10.01, 4.72], [7.27, 7.66, 9.46], [0.1, 5.84, 2.44], [1.56, 2.48, 4.94], [6.43, 0.68, 9.83], [8.36, 3.68, 8.53]], "Zr": [[9.49, 0.25, 0.42], [5.27, 2.35, 4.88], [4.41, 7.77, 6.57], [6.07, 5.42, 3.35], [1.61, 4.86, 10.37], [3.14, 7.09, 1.5], [1.9, 10.85, 6.45], [3.62, 9.8, 9.01]]}}, "density": {"method": "The volume that VASP's r²SCAN+rVV10 gave after the learned potential's quench.", "known_error": "It was 4% from the measured density (root mean square) in 45 oxide glasses and dense films.", "g_per_cm3": 5.85}, "thermal_conductivity": {"method": "Calculated by the harmonic theory of Allen and Feldman, in r²SCAN+rVV10 without spin, by our plane-wave PAW DFT code. That relaxed the cell's atoms again at its volume, to 0.003 eV/Å, and found its force constants by perturbation theory, at 500 eV and Γ. They were interpolated to 4×4×4 wavevectors, with the long-ranged forces of the Born charges. A mode's diffusivity sums its couplings to the others by the heat flux, and we gave that sum's delta function a Gaussian's standard deviation of 1.2 meV, which is four spacings of the lower half of the modes. The modes have Bose–Einstein statistics, and the structure is frozen at every temperature. Anharmonicity, the long free paths of sound waves, any electrons' heat and a film's interfaces are left out.", "known_error": "It usually reads low, and it failed its check on films. For about 55 bulk oxide glasses at room temperature, it gave a median 0.8 of the measured value, and 0.65 to 1.1 for eight in ten. About a quarter of those were measured as diffusivities, which we multiplied by our own heat capacities. For 19 oxide and nitride films the median was 0.8 too, but that range was 0.5 to 1.6, and it predicted the changes between one laboratory's films no better than assuming none. In–Zn and In–Ga–Zn oxides read 0.45 to 0.75, and no oxide of Hf or Zr could be checked. Other temperatures are nearly unchecked, and the cold values can be much lower still, as Si₃N₄'s was at 100 K.", "at_300_k_w_per_m_k": 0.783, "along_x_y_and_z_at_300_k_w_per_m_k": [0.822, 0.815, 0.711], "by_temperature_w_per_m_k": {"100 K": 0.357, "150 K": 0.509, "200 K": 0.627, "250 K": 0.716, "300 K": 0.783, "400 K": 0.871, "500 K": 0.923, "600 K": 0.955}}, "dielectric_response": {"method": "Perturbation theory in r²SCAN+rVV10 by our DFT code, on a shifted 2×2×2 mesh, with the ions' part from the harmonic modes at Γ. One soft mode can dominate that part in a cell.", "known_error": "These weren't themselves checked against measurements. In 356 oxide cells both constants were a median 2% above those of a method in VASP, whose static constant erred by about 25% against measured oxides. That one was 1.6 to 1.8 times too high for five of nine films with much La or Zr, and only 0.4 to 0.6 of the four highest measured constants, those of Nb₂O₅, SrTa₂O₆, LaLuO₃ and a bismuth borate.", "electronic_dielectric_constant": 3.81, "static_dielectric_constant": 14.5, "mean_born_charges_e": {"Al": 3.18, "O": -2.22, "Ta": 5.5, "Zr": 4.8}}, "run_times": ["r²SCAN+rVV10 relaxation, perturbation theory with a field and Allen–Feldman sums in our DFT code (102 atoms): 639 s on 16 vCPUs (AMD EPYC)."]}